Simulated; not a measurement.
{"formula": "Sc6Ir5Ga", "space_group": "Immm", "property": "orbital make-up of the electronic states", "method": {"name": "r²SCAN, with Löwdin's projections of the states", "program": "our DFT code", "known_error": "In our tests on 61 crystals, our DFT code and VASP agreed within 0.05 eV on a centre and 1 point on a share nine times in ten, but another choice of orbitals often changes a share by 10 to 60% of itself, and typically moves a centre by 0.1 eV, or by 0.3 for an early metal's d and 0.7 for a metal's p."}, "notes": ["Our DFT code projects the states on free atoms' orbitals, made orthogonal by Löwdin's method, and our own script averages over energy, so counts and shares are approximate.", "A shell's centre is the mean energy of the middle 80% of its filled states, over all its element's atoms, and its marks are the means around their 10% and 90% points. Its count includes its share of the bonds, so a formally empty shell has one too.", "Energies are from the Fermi level, and states are counted down to −12 eV, or −17 for Sc 3d, Ga 4s and Ga 4p. A shell may have gaps between its marks, so its centre is a mean and needn't be a level. Weight in a distant band can pull a mark far out, and the centre too.", "Densities of states are of both spins, and are converged to about 5%, except beside narrow peaks and in dips. Those at the Fermi level are averaged over about 0.1 eV, so beside a steep edge they take in its tail.", "The rest of the states lies in shells that aren't named, such as most elements' outer s, or in no orbital, as between the atoms. Most metals' empty p shells aren't projected on, so their neighbours' counts and shares take in part of that weight.", "The d shell of Sc is wide enough to take in part of the neighbours' states, so its weight in the filled states and at the Fermi level can be too high.", "These states are calculated without spin–orbit coupling, which would split Ir 5d."], "values": {"filled_shells": {"Sc 3d": {"electrons_per_atom": 1.9, "centre_eV": -2.79, "lower_mark_eV": -4.8, "upper_mark_eV": -0.6}, "Ir 5d": {"electrons_per_atom": 8.1, "centre_eV": -3.03, "lower_mark_eV": -4.3, "upper_mark_eV": -1.8}, "Ga 4s": {"electrons_per_atom": 1.3, "centre_eV": -7.0, "lower_mark_eV": -8.2, "upper_mark_eV": -2.8}, "Ga 4p": {"electrons_per_atom": 2.6, "centre_eV": -2.85, "lower_mark_eV": -5.3, "upper_mark_eV": -0.7}}, "states_at_the_fermi_level_per_eV_per_atom": 0.18, "mean_states_per_eV_per_atom_in_ranges_from_the_fermi_level": {"−1.5 to 0 eV": 0.39, "−0.3 to 0 eV": 0.34, "0 to 0.3 eV": 0.19, "0 to 1.5 eV": 0.61}, "shares_at_the_fermi_level_percent": {"Ir 5d": 40, "Sc 3d": 25, "Ga 4p": 9, "Ga 4s": 3, "the rest": 23}, "states_at_the_fermi_level_per_eV_per_atom_of_its_element": {"Sc 3d": 0.093, "Ir 5d": 0.17, "Ga 4s": 0.066, "Ga 4p": 0.19}}, "structure": {"cell": {"a": 4.584, "b": 6.412, "c": 13.777}, "sites": [["Sc", "4g", 0, 0.2452, 0], ["Sc", "8l", 0, 0.2522, 0.3313], ["Ir", "2b", 0, 0.5, 0.5], ["Ir", "4i", 0, 0, 0.1665], ["Ir", "4j", 0.5, 0, 0.3344], ["Ga", "2c", 0.5, 0.5, 0]], "relaxed_in": "r²SCAN", "starting_structure": "a calculated one from the Alexandria database"}, "ground_state": {"method": "r²SCAN", "program": "our DFT code", "energy_above_hull_meV_per_atom": 13, "magnetic_order": "none"}, "notes_on_the_results": {"notes": ["Within 1.5 eV of the Fermi level the density of states, per eV and atom and averaged over about 0.1 eV, is highest (1.03) at the upper end of that range. Within 1.5 eV of the Fermi level it is lowest (0.17) at +0.05 eV."]}, "run_times": {"this_property": ["Our DFT code, r²SCAN single point with density of states (12 atoms, 8×8×8 k-mesh, 15×15×15 k-mesh for the density of states): 57 s on 16 vCPUs (AMD EPYC)."]}}